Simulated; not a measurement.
{"formula": "GaAlP2", "space_group": "P-4m2", "property": "vacancy", "of": {"defect": "Al vacancy", "charge": 0}, "method": {"name": "r²SCAN supercell, relaxed in a fixed cell", "program": "dft", "known_error": "In 25 pure metals the vacancy's energy was 0.3 eV from the measured one on average and up to 1.1 eV off, and five vacancies other than O's in compounds with a gap were 0.2 to 1.1 eV too low; no alloy or metallic compound was checked, and of magnetic compounds only two oxides, whose O vacancies were 0.3 and 0.9 eV too high."}, "notes": ["It is in a supercell of 64 atoms that repeats every 10.9 Å.", "In the compound the chemical potential of Al is at most its element's, and wherever it is lower, the vacancy costs less by as much.", "Only the neutral defect was calculated, though in a crystal with a gap a charged one may cost less.", "The remaining notes are on the crystal's structure and ground state.", "The gap in r²SCAN is typically 20 to 30% too narrow, by our tests."], "values": {"formation_energy_with_its_atom_put_in_its_element_eV": 5.33, "the_same_with_no_atom_moved_eV": 5.37, "element_as": "fcc Al (space group Fm-3m)", "change_of_net_moment_muB": 3.0}, "structure": {"cell": {"a": 3.867, "c": 5.464}, "sites": [["Ga", "1a", 0, 0, 0], ["Al", "1c", 0.5, 0.5, 0.5], ["P", "2g", 0, 0.5, 0.2501]], "relaxed_in": "r²SCAN", "starting_structure": "a calculated one from the Materials Project"}, "ground_state": {"method": "r²SCAN", "program": "dft", "energy_above_hull_meV_per_atom": 4, "magnetic_order": "none"}, "notes_on_the_results": {"notes": ["Relaxing moves the nearest atoms: 4 P by 0.03 Å inwards.", "The crystal's gap in r²SCAN is 1.88 eV, and the vacancy leaves 3.0 empty states in it, about 0.6 eV above the valence band.", "A learned potential (PET-OMat) gave DFT its first guess, and found no other low minimum by pushing the atoms around this vacancy. Two further starting structures for DFT had a new bond between two of the vacancy's anions. Those gave no clearly lower form."]}, "run_times": {"this_property": ["The learned potential PET-OMat, relaxations of a supercell with a vacancy (63 atoms, 1 defect position): 41 s on 16 vCPUs (AMD EPYC).", "r²SCAN relaxation in a fixed cell, 7 runs (9 k-points): from 19 s (63 atoms, 6 steps) to 68 s (63 atoms, spin-polarised, 4 steps) on 16 vCPUs (AMD EPYC), summing to 4.8 min.", "r²SCAN single point, 14 runs (63 atoms, spin-polarised): from 22 s to 50 s (both of those: 9 k-points) on 16 vCPUs (AMD EPYC), summing to 8.8 min.", "r²SCAN single point, 2 runs (4 atoms): 5 s (144 k-points) and 7 s (256 k-points) on 4 vCPUs (AMD EPYC).", "Together these used 3.8 vCPU-hours.", "Its runs, timed or not, include those on the perfect crystal, but not any shared ones behind its element's energy."]}}